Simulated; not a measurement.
{"formula": "AlNbO4", "space_group": "C2/m", "property": "vacancy", "of": {"defect": "Nb vacancy", "charge": 0}, "method": {"name": "r²SCAN supercell, relaxed in a fixed cell", "program": "our DFT code", "known_error": "In 25 pure metals the vacancy's energy was 0.3 eV from the measured one on average and up to 1.1 eV off, and five vacancies other than O's in compounds with a gap were 0.2 to 1.1 eV too low; no alloy or metallic compound was checked, and of magnetic compounds only two oxides, whose O vacancies were 0.3 and 0.9 eV too high."}, "notes": ["Those differ slightly, which adds to the error of any difference between the runs, and can by itself fail a check.", "It is in a supercell of 108 atoms that repeats every 11.3 Å.", "In the compound the chemical potential of Nb is at most its element's, and wherever it is lower, the vacancy costs less by as much.", "Only the neutral defect was calculated, though in a crystal with a gap a charged one may cost less.", "The remaining notes are on the crystal's structure and ground state.", "In a wide-gap oxide of Ti, V, Nb, Ta, Mo or W, the gap in r²SCAN is typically 0 to 15% below the measured edge of absorption, by our tests."], "caution": "Some of these results are doubtful; see the notes after them.", "structure": {"cell": {"a": 12.135, "b": 3.766, "c": 6.482, "beta": 107.77}, "sites": [["Al", "4i", 0.2021, 0, 0.3235], ["Nb", "4i", 0.1047, 0, 0.7369], ["O", "4i", 0.0572, 0, 0.3624], ["O", "4i", 0.1409, 0, 0.0265], ["O", "4i", 0.2631, 0, 0.6418], ["O", "4i", 0.3575, 0, 0.2964]], "relaxed_in": "r²SCAN", "starting_structure": "a calculated one from the Materials Project"}, "values": {"formation_energy_with_its_atom_put_in_its_element_eV": 14.52, "the_same_with_no_atom_moved_eV": 18.79, "element_as": "bcc Nb (space group Im-3m)", "change_of_net_moment_muB": 1.0, "is_lower_by_another_search": true}, "ground_state": {"method": "r²SCAN", "program": "our DFT code", "energy_above_hull_meV_per_atom": 0, "magnetic_order": "none"}, "notes_on_the_results": {"notes": ["Relaxing moves the nearest atoms: 4 O by 0.01 to 0.29 Å inwards. That counts only the distance from the site, and the whole move is up to 2.08 Å. The distances that shorten by 0.4 Å or more, to under 3.6 Å, are 2 O–O from 2.86 to 1.35 Å, 1 Nb–O from 4.17 to 3.10 Å, 1 Nb–O from 3.93 to 3.37 Å, 1 Nb–O from 4.94 to 3.39 Å, 1 Al–O from 4.09 to 2.82 Å, 1 O–O from 2.99 to 2.23 Å and 7 more, which may include new bonds.", "The crystal's gap in r²SCAN is 4.04 eV, and the vacancy leaves 4.0 electrons in it, about 0.4 eV above the valence band, and 1.0 empty states in it, about 1.9 eV above the valence band. Further filled levels lie up to about 0.3 eV above the valence band.", "Many real oxides, nitrides and halides trap a hole on one or two anions beside a cation's vacancy, and a functional without exact exchange tends to spread it. So such a vacancy's empty levels may lie much deeper in the gap, and nothing here shows that it is a shallow acceptor.", "A learned potential (PET-OMat) gave DFT its first guess. It also pushed the atoms around this vacancy to look for other minima, and the lowest that it reached in that way led DFT to the same energy as another starting structure. Six further starting structures for DFT had a new bond or two between the vacancy's anions. One of those gave the lowest form. Also relaxed: the same site from its first guess, 0.14 eV higher (its largest move is O's 1.41 Å, its shortest new contact is O–O at 1.21 Å and its highest filled level lies about 0.4 eV above the valence band); the same site from a starting structure with bonded anions, 0.37 eV higher (its largest move is O's 1.96 Å, its shortest new contact is O–O at 1.26 Å and its highest filled level lies about 0.7 eV above the valence band); the same site from a starting structure with bonded anions, 3.10 eV higher (its largest move is O's 1.71 Å, its shortest new contact is O–O at 1.33 Å and its highest filled level lies about 1.2 eV above the valence band); the same site from a starting structure with bonded anions, 3.14 eV higher; the same site from the undistorted crystal, 3.38 eV higher; the same site from a starting structure with bonded anions, 4.77 eV higher; the same site from a starting structure with bonded anions, 5.12 eV higher.", "Our separate study of its charges, by VASP in the same functional, gave the neutral vacancy 14.04 eV against its element. So a lower form may have been missed here, though that study's supercell and single k-point may account for a few tenths of an eV."]}, "run_times": {"this_property": ["The learned potential PET-OMat, relaxations of a supercell with a vacancy (107 atoms, 1 defect position): 5.8 min on 16 vCPUs (AMD EPYC).", "Our DFT code, r²SCAN relaxation in a fixed cell, 21 runs (6 k-points): from 40 s (108 atoms, 5 steps) to 4.0 min (107 atoms, spin-polarised, 15 steps) on 16 vCPUs (AMD EPYC), summing to 47 min.", "Our DFT code, r²SCAN single point, 20 runs (107 atoms, spin-polarised): from 50 s to 2.0 min (both of those: 6 k-points) on 16 vCPUs (AMD EPYC), summing to 23 min.", "Our DFT code, r²SCAN single point, 2 runs (12 atoms): 8 s (54 k-points) and 8 s (144 k-points) on 4 vCPUs (AMD EPYC).", "Our DFT code, r²SCAN single point, 3 runs (107 atoms, 6 k-points, spin-polarised): 2.8 to 3.5 min each on 16 vCPUs (AMD EPYC), summing to 9.7 min.", "Together these used 23 vCPU-hours.", "Its runs, timed or not, include those on the perfect crystal, but not any shared ones behind its element's energy."]}}